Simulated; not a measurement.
{"formula": "SrZrF6", "space_group": "Fm-3m", "property": "spin–orbit splittings at the band edges", "method": {"name": "r²SCAN with spin–orbit coupling", "program": "dft", "known_error": "In our tests on 11 semiconductors with no atom heavier than tellurium, r²SCAN's split-off energies were typically 5% under the measured ones (in Carrier and Wei, arXiv:cond-mat/0403409), while its gaps are usually too narrow, and its spin splittings have had only one test against measurement (Sakano et al., arXiv:1205.3005)."}, "notes": ["The bands, and so the gap, were made self-consistent with spin–orbit coupling, with no atom moved.", "The crystal has an inversion, which with time reversal keeps every level twofold, so no band's spins are split.", "The remaining notes are on the crystal's structure and ground state.", "The gap of a halide in r²SCAN is typically 25 to 35% too narrow, by our tests."], "caution": "The crystal's structure or ground state is in some doubt; see the notes after the results.", "values": {"r²SCAN_gap_without_the_coupling_eV": 7.8, "r²SCAN_gap_with_the_coupling_eV": 7.76, "valence_top_at": "Γ", "conduction_bottom_at": "Γ", "valence_split_off_energy_eV": 0.031, "valence_spin_splitting_meV": 0, "valence_spin_splitting_coefficient_α_eV_Å": 0, "conduction_split_off_energy_eV": 0.1, "conduction_spin_splitting_meV": 0, "conduction_spin_splitting_coefficient_α_eV_Å": 0}, "structure": {"cell": {"a": 8.864}, "sites": [["Sr", "4a", 0, 0, 0], ["Zr", "4b", 0.5, 0.5, 0.5], ["F", "24e", 0.2726, 0, 0]], "relaxed_in": "r²SCAN", "starting_structure": "a calculated one from the Open Quantum Materials Database"}, "ground_state": {"method": "r²SCAN", "program": "dft", "energy_above_hull_meV_per_atom": 58, "magnetic_order": "none"}, "notes_on_the_results": {"notes": ["Without the coupling, the valence edge at Γ is a threefold level. With it, the edge there is fourfold, counting spins, and a twofold level lies 31 meV lower, which is the split-off energy.", "Without the coupling, the conduction edge at Γ is a threefold level. With it, the edge there is fourfold, counting spins, and a twofold level lies 102 meV higher, which is the split-off energy.", "The remaining notes are on the crystal's structure and ground state.", "The crystal lies 58 meV per atom above another structure of this formula, one from the Materials Project in space group Cmme."]}, "run_times": {"this_property": ["r²SCAN+SOC single point with band energies (8 atoms, 4×4×4 k-mesh, with a search for the band edges over many further k-points): 6 s on 16 vCPUs (Intel Xeon)."]}}